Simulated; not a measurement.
{"formula": "Sc2NiSi2", "space_group": "P4/mbm", "property": "electric field gradients and quadrupole couplings", "method": {"name": "r²SCAN", "program": "our DFT code", "known_error": "In our tests on 74 crystals, 83 quadrupole couplings of various elements lay typically 10% from the measured ones, and within 25% four times in five, though small ones can be far off."}, "notes": ["The gradients are for atoms at rest. Vzz is the tensor's principal value of largest size. A coupling is the size of eQVzz/h, for the isotope's tabulated quadrupole moment Q (Stone, IAEA, INDC(NDS)-0833, 2021).", "The gradient at Ni is less sure than the known error says. In our repeats of gradients over 0.3 × 10²¹ V/m² that passed our other checks, our DFT code's and VASP's sizes differed by over a quarter at 17 of 48 sites of Ni and 12 of 44 of Ir, against 4% of all others."], "caution": "Some of these results are doubtful; see the notes after them.", "values": {"sites": {"Sc": {"Vzz_1e21_V_per_m2": -1.9, "asymmetry": 0.02, "Vzz_axis": "at right angles to c (towards a neighbouring Sc)", "isotope": "45Sc", "quadrupole_coupling_size_MHz": 10.1, "highest_NQR_line_MHz": 2.17}, "Ni": {"Vzz_1e21_V_per_m2": -6.49, "asymmetry": 0.0, "isotope": "61Ni", "quadrupole_coupling_size_MHz": 25.4, "highest_NQR_line_MHz": 12.7}, "Si": {"Vzz_1e21_V_per_m2": -3.19, "asymmetry": 0.55}}}, "structure": {"cell": {"a": 6.126, "c": 4.23}, "sites": [["Sc", "4g", 0.1706, 0.6706, 0], ["Ni", "2b", 0, 0, 0.5], ["Si", "4h", 0.3596, 0.8596, 0.5]], "relaxed_in": "r²SCAN", "starting_structure": "a calculated one from the Alexandria database"}, "ground_state": {"method": "r²SCAN", "program": "our DFT code", "energy_above_hull_meV_per_atom": 82, "magnetic_order": "none"}, "notes_on_the_results": {"notes": ["Among the atoms of Sc, Vzz lies along 2 different directions.", "At Ni and Si, a coarser mesh of k-points may change the gradient by up to a quarter, or by 0.04 × 10²¹ V/m² where it is small.", "The remaining notes are on the crystal's structure and ground state.", "Another structure of this formula, one built by analogy with a form of Sc₂FeSi₂, in space group C2/m, lies 78 meV per atom below the crystal."]}, "run_times": {"this_property": ["Our DFT code, r²SCAN single point with electric field gradients (10 atoms, 2,560 k-points): 13 s on 16 vCPUs (AMD EPYC).", "Our DFT code, r²SCAN single point with electric field gradients (10 atoms, 1,152 k-points): 52 s on 4 vCPUs (Intel Xeon).", "Together these used 6.9 vCPU-minutes."]}}